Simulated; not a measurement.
{"formula": "YMgFe4", "space_group": "F-43m", "property": "plasma frequency and Fermi velocity", "method": {"name": "r²SCAN", "program": "The DFT code and BoltzTraP2 26.3.1", "known_error": "In our tests on 28 metals, its plasma frequencies missed the measured ones by 13% in the median and were mostly too high, most of all in the magnets Fe and FeSn, at 1.7 and 2.6 times the measured."}, "notes": ["BoltzTraP2 interpolated the bands from 195 irreducible k-points. The sums over the Fermi surface are at 300 K, without spin–orbit coupling. The plasma frequency is Drude's, unscreened. All electrons are taken to have one mean free path λ, which isn't calculated. Correlations that make electrons heavier are left out.", "These are the figures of the magnetic order that is given, and can change much with that order.", "The remaining notes are on the crystal's structure and ground state.", "r²SCAN puts the magnetic metals Cr, Fe and Co too low in energy beside many of their compounds, so one that has been made can seem unstable, most of all where that element is among its competing phases.", "r²SCAN can give a metal moments that are too large, or that the real one lacks, and can choose the wrong order."], "structure": {"cell": {"a": 7.217}, "sites": [["Y", "4a", 0, 0, 0], ["Mg", "4c", 0.25, 0.25, 0.25], ["Fe", "16e", 0.6254, 0.6254, 0.6254]], "relaxed_in": "r²SCAN", "starting_structure": "a calculated one, made by putting other elements into a structure from the Materials Project or the Crystallography Open Database and relaxing it with the learned potential PET-OMat"}, "values": {"plasma_frequency_eV": 3.52, "rms_fermi_velocity_1e5_m_per_s": 3.89, "resistivity_times_mean_free_path_1e-16_ohm_m2": 19.8, "spin_polarisation_of_current_percent": 69}, "ground_state": {"method": "r²SCAN", "program": "dft", "energy_above_hull_meV_per_atom": 108, "magnetic_order": "ferromagnetic"}, "notes_on_the_results": {"notes": ["The mean plasma frequency is 3.23 eV for the majority spin and 1.38 eV for the minority spin, which add in squares. In these sums the two spins have 0.14 and 0.35 states per eV and atom, with root-mean-square velocities of 6.72 and 1.81 × 10⁵ m/s. With one relaxation time, the current's spin polarisation is 69%, in favour of the majority spin."]}, "run_times": {"this_property": ["r²SCAN single point with band energies, 2 runs (6 atoms, 1,024 k-points, spin-polarised): 24 s (bands at 35 k-points) and 49 s (bands at 84 k-points) on 4 vCPUs (Intel Xeon).", "r²SCAN single point with band energies, 3 runs (6 atoms, 1,024 k-points, spin-polarised): from 13 s (bands at 195 k-points) to 19 s (bands at 320 k-points) on 16 vCPUs (AMD EPYC), summing to 48 s.", "BoltzTraP2, band interpolation and Boltzmann transport, 3 runs (6 atoms, 10 bands): from 18 s (84 irreducible k-points) to 26 s (35 irreducible k-points) on 4 vCPUs (Intel Xeon), summing to 62 s.", "Together these used 22 vCPU-minutes."]}}